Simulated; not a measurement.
{"formula": "LiMo2SbO8", "space_group": "C2/c", "property": "dielectric response", "method": {"name": "r²SCAN perturbation theory, at 0 K", "program": "dft", "known_error": "In our tests against measurements, in r²SCAN, electronic permittivities under 5, in transition metals' compounds, were typically 10% off (4 crystals), and static ones under 20 were 4% off (85, mostly measured at room temperature)."}, "notes": ["The indices and the reflectance, at normal incidence, hold well below the gap and above the vibrations, and the polarisability is by Clausius and Mossotti's relation. A single permittivity is a mean over directions, and the single index and the reflectance follow from the mean electronic permittivity. The principal indices are listed lowest first, and the birefringence is their spread.", "Tensors have x along a and y in the plane of a and b, and a Born tensor is that of the atom at its site's listed position, with a row for each direction of the field. An element's sites are numbered in the structure's order.", "The listed frequencies are harmonic, at Γ and transverse, with each degenerate set given once. Stability away from Γ wasn't calculated.", "The values leave out spin–orbit coupling.", "The remaining notes are on the crystal's structure and ground state.", "The gap in r²SCAN is typically 20 to 30% too narrow, by our tests."], "caution": "Some of these results are doubtful; see the notes after them.", "values": {"static_permittivity": 17.4, "electronic_permittivity": 4.95, "ionic_permittivity": 12.5, "refractive_index": 2.23, "principal_refractive_indices": [2.131, 2.255, 2.289], "birefringence": 0.158, "reflectance_below_the_gap": 0.144, "electronic_polarisability_Å3_per_formula_unit": 19.9, "static_permittivity_tensor": [[16.9, 0, 2.5], [0, 17.5, 0], [2.5, 0, 17.8]], "electronic_permittivity_tensor": [[4.67, 0, -0.23], [0, 5.24, 0], [-0.23, 0, 4.95]], "born_charges_e": [{"site": "Li", "mean": 1.47, "tensor": [[2.05, 0.61, -0.07], [-0.35, 1.29, 0.3], [0.21, -0.09, 1.09]]}, {"site": "Mo", "mean": 6.09, "tensor": [[5.34, -0.71, -0.7], [0.98, 7.31, -0.56], [-0.49, 0.34, 5.62]]}, {"site": "Sb", "mean": 3.75, "tensor": [[3.17, 0, 0.07], [0, 3.25, 0], [-0.19, 0, 4.82]]}, {"site": "O1", "mean": -2.43, "tensor": [[-2.58, 1.21, -0.51], [1.04, -1.94, -0.06], [-0.49, -0.72, -2.78]]}, {"site": "O2", "mean": -2.31, "tensor": [[-1.48, -0.83, 0.79], [-1.09, -2.98, 1.79], [0.83, 1.44, -2.47]]}, {"site": "O3", "mean": -2.26, "tensor": [[-1.04, -0.05, 0.2], [0.11, -3.36, 1.73], [0.05, 1.67, -2.38]]}, {"site": "O4", "mean": -1.7, "tensor": [[-2.85, 0.98, 0.22], [0.73, -1.3, -0.01], [0.09, -0.06, -0.94]]}], "infrared_active_frequencies_cm-1": [67, 122, 129, 159, 171, 175, 201, 207, 211, 224, 227, 246, 252, 271, 282, 301, 317, 322, 323, 335, 355, 373, 376, 387, 391, 419, 428, 498, 584, 585, 688, 755, 807, 874, 908, 945], "permittivity_that_each_adds": [1.62, 0.01, 0.2, 0.2, 0.68, 0.44, 0.04, 1.24, 1.64, 0.07, 0.07, 0.26, 0.2, 0.11, 0.02, 0.27, 0.53, 0.06, 0.13, 1.36, 0.14, 0.82, 0.05, 0.01, 0.0, 0.0, 0.4, 0.06, 0.31, 0.23, 0.67, 0.46, 0.04, 0.04, 0.1, 0.0], "other_optical_frequencies_cm-1": [70, 76, 103, 113, 141, 152, 182, 186, 209, 214, 230, 248, 257, 278, 279, 291, 326, 335, 361, 389, 393, 403, 412, 458, 470, 587, 680, 688, 756, 819, 842, 944, 946], "highest_polar_longitudinal_frequency_cm-1": 956}, "structure": {"cell": {"a": 21.672, "b": 4.943, "c": 5.56, "beta": 100.37}, "sites": [["Li", "4c", 0.25, 0.25, 0], ["Mo", "8f", 0.1387, 0.2481, 0.2825], ["Sb", "4e", 0, 0.69, 0.25], ["O", "8f", 0.0526, 0.4097, 0.1175], ["O", "8f", 0.1048, 0.0454, 0.487], ["O", "8f", 0.1612, 0.4542, 0.9551], ["O", "8f", 0.2102, 0.0931, 0.2811]], "relaxed_in": "r²SCAN", "starting_structure": "a calculated one from the Materials Project"}, "ground_state": {"method": "r²SCAN", "program": "dft", "energy_above_hull_meV_per_atom": 6, "magnetic_order": "none"}, "notes_on_the_results": {"notes": ["The k-mesh may be coarse for the vibrations. It wasn't refined further, since a small error in their forces would change the static permittivity by under 4%.", "Of the 12.5 that the ions add to the mean permittivity, 1.64 comes from the vibration at 211 cm⁻¹ (kinetic energy 56% O and 35% Li), 1.62 from that at 67 cm⁻¹ (58% Sb, 21% Mo and 20% O) and 1.36 from that at 335 cm⁻¹ (43% O, 34% Li and 22% Mo). The polar vibrations' mean frequency, weighted by what each adds and taken over inverse squares, is 153 cm⁻¹.", "The lowest optical vibration's kinetic energy is 58% Sb, 21% Mo and 20% O, and the highest one's 96% O.", "The structure's symmetry forbids piezoelectricity."]}, "run_times": {"this_property": ["r²SCAN DFPT Γ-point phonons, permittivity and Born charges with their ground state (24 atoms, 48 k-points, further k-points of its own for the field's response): 58 s on 16 vCPUs (AMD EPYC)."]}}